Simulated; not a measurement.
{"formula": "CsSmZnTe3", "space_group": "Cmcm", "property": "surface energy and band edges", "of": {"face": "(0 0 1)", "termination": "half a plane of CsZnTe, with Te at 2.23 Å beneath it as cut"}, "method": {"name": "r²SCAN+rVV10 on a slab, with HSE06 for the band edges that are marked so", "program": "our DFT code", "known_error": "In our tests on ten faces, ionisation energies were on average 0.4 eV off in HSE06 and 0.8 in r²SCAN, and up to 1.1 and 1.7 too low (MgO), and seven faces' affinities 0.3 and 0.4 eV off on average, and up to 0.9 and 1.2; the surface energy is untested."}, "notes": ["The cut leaves half of one plane on each side, and a face that ends in a whole plane can have very different values.", "The cut breaks 8.1 Cs–Te (3.84 to 4.16 Å), 2.7 Sm–Te (3.10 Å) and 2.7 Zn–Te (2.64 Å) bonds per nm², for the two new faces together.", "The band edges leave out the 4f levels of Sm, which may really lie in the gap and set the ionisation energy or the affinity.", "The slab is bare and stoichiometric. A learned potential (PET-OMat) chose its cut and starting positions, from which r²SCAN+rVV10 relaxed it, with its middle held. A reconstruction may have been missed.", "The remaining notes are on the crystal's structure and ground state.", "Sm is calculated as trivalent, with its 4f electrons held in the core, so their moment and levels are left out. Its PAW file is pslibrary's, regenerated with an added f projector that was set by agreement with VASP.", "Sm's empty 4f level may really lie below the conduction band, and narrow the gap.", "The gap in r²SCAN+rVV10 is typically 20 to 30% too narrow, by our tests.", "With spin–orbit coupling a gap in r²SCAN+rVV10 is usually too narrow, so it needn't be nearer the real one than the gap without.", "The ground state's values with spin–orbit coupling are our DFT code's without it, plus the changes that VASP finds in r²SCAN, since our DFT code can't add it with our PAW files that hold 4f electrons in the core."], "caution": "The crystal's structure or ground state is in some doubt; see the notes after the results.", "structure": {"cell": {"a": 4.433, "b": 16.716, "c": 11.788}, "sites": [["Cs", "4c", 0, 0.2567, 0.25], ["Sm", "4a", 0, 0, 0], ["Zn", "4c", 0, 0.5404, 0.25], ["Te", "4c", 0, 0.9417, 0.25], ["Te", "8f", 0, 0.3749, 0.5609]], "relaxed_in": "r²SCAN+rVV10", "starting_structure": "a measured one from the Crystallography Open Database", "slab": {"atoms": 48, "thickness_A": 23.6, "surface_cell": {"a": 4.43, "b": 16.72, "gamma": 90.0}}}, "values": {"surface_energy_J_per_m2": 0.48, "ionisation_energy_eV": 4.59, "electron_affinity_eV": 2.95, "ionisation_energy_hse06_eV": 4.79, "electron_affinity_hse06_eV": 2.77, "gap_at_face_eV": 1.64, "tensile_surface_stress_averaged_over_directions_N_per_m": 0.1, "outer_atoms_move_out_from_slab_middle_A": {"Zn": -0.41, "Cs": -0.48, "Te": 0.22}}, "ground_state": {"method": "r²SCAN+rVV10", "program": "our DFT code", "energy_above_hull_meV_per_atom": 0, "magnetic_order_without_4f_moments": "none"}, "notes_on_the_results": {"notes": ["The values leave out spin–orbit coupling, which takes the crystal's gap from 1.64 to 1.42 eV, and can move both band edges.", "The remaining notes are on the crystal's structure and ground state.", "The ground state's band edges weren't searched for again with spin–orbit coupling, so its gap with that may be too wide."]}, "run_times": {"this_property": ["The learned potential PET-OMat, first guess at the structure, which DFT may not use (12 atoms): 10 s on 4 vCPUs (AMD EPYC).", "The learned potential PET-OMat, screening and relaxations of candidate slabs, 3 runs (at most 128 atoms): from 44 s (1 face) to 4.7 min (14 faces) on 16 vCPUs (AMD EPYC), summing to 6.6 min.", "Our DFT code, r²SCAN+rVV10 relaxation in a fixed cell, 8 runs (cell with vacuum): from 21 s (36 atoms, 8 k-points, 2 steps) to 63 s (60 atoms, 4 k-points, 4 steps) on 16 vCPUs, summing to 4.7 min.", "Our DFT code, r²SCAN+rVV10 single point, 7 runs: from 13 s (12 atoms, 25 k-points) to 61 s (24 atoms, 10 k-points, cell with vacuum) on 4 vCPUs (AMD EPYC), summing to 4.2 min.", "Our DFT code, r²SCAN+rVV10 single point, 8 runs: from 17 s (36 atoms, 3 k-points, cell with vacuum) to 47 s (48 atoms, 10 k-points, cell with vacuum) on 16 vCPUs, summing to 3.9 min.", "Our DFT code, r²SCAN+rVV10 single point with band energies, 4 runs (cell with vacuum): from 46 s (36 atoms, 10 k-points, bands at 21 k-points) to 2.6 min (48 atoms, 10 k-points, bands at 21 k-points) on 16 vCPUs, summing to 6.3 min.", "Our DFT code, r²SCAN+rVV10 single point with band energies, 2 runs (12 atoms, bands at 1 k-point): 11 s (20 k-points) and 12 s (24 k-points) on 4 vCPUs (AMD EPYC).", "Our DFT code, HSE06 single point with band energies (12 atoms, 24 k-points, bands at 1 k-point): 2.6 min on 16 vCPUs (AMD EPYC).", "Our DFT code, HSE06 single point, 3 runs (24 atoms, cell with vacuum): from 9.8 min (3 k-points) to 19 min (6 k-points) on 16 vCPUs (AMD EPYC), summing to 40 min.", "Our DFT code, HSE06 single point (36 atoms, 3 k-points, cell with vacuum): 19 min on 32 vCPUs (Intel Xeon).", "Together these used 27 vCPU-hours.", "These runs were for 4 cuts of its faces together."]}}